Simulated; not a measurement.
{"material": "amorphous SiO₂/largely crystalline HfO₂ with an oxide layer of 75% Rb and 25% U", "family": "dipole layers between amorphous silica and largely crystalline hafnia", "design": {"dopant": "Rb", "codopant": "U", "share": 25}, "added_cations_1e14_per_cm2": {"Rb": 5.44, "U": 1.81}, "method": "Learned potentials made this structure. NEP89 quenched the two films, and PET-MAD relaxed them, and then, with every mass set to 25 u, melted the middle of the stack at 5000 K, held it at 3200 K for 4.5 ps, cooled it to 1400 K in 9 ps and then to 100 K, and relaxed it. r²SCAN at 500 eV (PAW, Γ point, dipole correction) then relaxed it for up to 12 steps, towards 0.12 eV/Å. Atoms tagged 0 stayed where the potentials put them, and those tagged 2 moved as one body. The undoped stacks' and crystalline oxides' values were calculated beforehand in the DFT code, with the same PAW files. A threshold shift is the vacuum step of a blank, which is the same stack with a layer of HfO₂, less this stack's.", "check_against_measurements": "This method missed its check: for six elements, differences between mean shifts were 0.32 V off, where 0.25 was allowed and predicting no change gives 0.44. That supports a large change's direction, and not its size. The other quantities are unchecked. No measured shift was compared for Rb. No measured shift was compared for U.", "limits": "There is no silicon channel, gate metal or fixed charge, and the layer was put at the interface by hand. The potentials have no explicit long-range electrostatics. PET-MAD's energies favour large dipoles more than r²SCAN's do, so it probably exaggerates differences between layers. The slab's free faces can set its gap. The melt's height is fixed by an assumed volume for each oxide, which the added thickness mostly repeats.", "note": "This is one small glass. Its step scatters from glass to glass by 0.6 to 1.2 V, depending on the layer, so only the mean of many is a prediction. A state's shares are as the DFT code divides it among the atoms, and another division would give other shares.", "zero_of_the_shifts": "The blank only adds HfO₂ to HfO₂, which should shift nothing, yet its vacuum step lies 0.26 ± 0.05 V from that of the stack with no layer, for an unknown cause. So the zero of these shifts is unsure by about that much, and those from the blank were mostly more negative than the measured ones.", "threshold_shift_of_all_cells_V": {"mean": -1.321, "standard_error": 0.109, "cells": 113, "mean_from_the_stack_with_no_layer": -1.048}, "r2SCAN": {"vacuum_step_hafnia_less_silica_eV": -0.874, "slab_gap_eV": 1.594, "highest_filled_state_shares": {"Si": 0.01, "O": 0.87, "Hf": 0.02, "Rb": 0.01, "U": 0.09}, "lowest_empty_state_shares": {"Si": 0.0, "O": 0.07, "Hf": 0.0, "Rb": 0.0, "U": 0.92}, "threshold_shift_V": 0.253, "largest_force_left_eV_per_angstrom": 0.059, "dopants": {"Rb": {"effective_coordination_number": 6.76, "oxygen_bond_angstrom": 3.013, "share_of_its_oxygens_on_Si": 0.74, "share_of_its_oxygens_on_Hf": 0.35}, "U": {"effective_coordination_number": 4.81, "oxygen_bond_angstrom": 2.026, "share_of_its_oxygens_on_Si": 0.36, "share_of_its_oxygens_on_Hf": 0.55}}, "Si_O_Si_bridges": 44, "oxygens_on_one_Si": 10, "O_O_bonds": 0}, "structure_from_the_learned_potentials": {"cell_angstrom": [10.5, 10.5, 30.0], "elements": "Si O O Si Si O O O O Si O O O Si O Si O Si O O O O Si O Si Si Si Si O O Si O O O Si Si Si Si O O O O Si O O O Si O O O O O O O O Si O O O O O O O O O Si O Si O Si O Si O O O Hf O O Hf O Hf Hf Hf O O Hf Hf O Hf O O O Hf O Hf O O O O O Hf Hf O O Hf O Hf O O O O O O Hf Hf O O Hf O O O O O Hf O Hf O O O Hf O Hf O O O Hf Hf O O Hf O O O O O O Rb O Rb O Rb O Rb U U Rb O O O O Rb", "tags": "01111010111010101101110001110011001101001000010100111111110111100010000121221121212121122221121111212221221111211112212212112222221221121211212111111111111111111", "positions_angstrom": [[6.169, 8.598, 8.655], [0.73, 9.921, 11.84], [9.847, 3.032, 10.194], [9.75, 9.907, 11.138], [7.702, 5.109, 13.306], [3.147, 6.063, 6.896], [3.13, 5.331, 11.036], [7.966, 6.501, 6.152], [5.458, 8.248, 10.068], [8.328, 8.369, 13.16], [0.25, 8.646, 19.11], [3.481, 0.656, 8.316], [6.235, 4.632, 12.869], [1.668, 5.991, 7.586], [6.729, 8.532, 12.419], [1.436, 3.488, 6.287], [9.068, 10.22, 17.25], [0.99, 8.462, 12.687], [7.749, 8.847, 8.846], [0.958, 3.456, 12.505], [4.951, 1.25, 10.337], [1.716, 7.502, 11.569], [9.06, 3.06, 6.632], [9.16, 4.525, 7.277], [2.323, 1.757, 8.503], [10.274, 4.016, 11.48], [4.58, 4.986, 12.041], [1.834, 6.179, 10.648], [2.502, 4.258, 5.274], [5.231, 5.897, 5.496], [8.604, 7.691, 9.596], [7.573, 6.85, 10.556], [0.892, 1.212, 9.025], [1.892, 6.64, 9.066], [6.242, 7.48, 11.308], [7.46, 5.267, 16.356], [6.396, 6.218, 6.64], [0.792, 7.945, 17.666], [6.425, 4.864, 7.577], [9.197, 1.808, 7.666], [10.003, 7.941, 13.122], [5.918, 7.503, 7.496], [6.14, 3.351, 7.0], [2.119, 2.193, 6.951], [5.834, 2.175, 8.07], [2.941, 2.835, 9.536], [3.899, 4.96, 5.923], [1.97, 8.64, 13.91], [10.445, 3.09, 5.692], [4.702, 3.563, 6.251], [2.318, 2.513, 14.606], [3.193, 2.105, 12.084], [0.411, 5.356, 10.842], [7.914, 4.621, 14.896], [5.09, 6.545, 11.911], [3.988, 2.548, 10.742], [5.002, 3.745, 11.005], [8.93, 4.304, 12.425], [7.493, 2.953, 6.118], [3.559, 4.415, 13.26], [8.669, 9.88, 12.326], [9.767, 8.471, 10.358], [3.324, 1.1, 18.771], [9.209, 6.753, 8.484], [0.376, 6.528, 6.665], [5.028, 0.92, 8.734], [9.225, 0.56, 10.098], [9.854, 1.72, 9.148], [5.696, 10.062, 8.234], [9.309, 6.097, 7.035], [1.32, 4.409, 7.647], [2.478, 3.159, 13.156], [7.432, 10.122, 22.908], [6.265, 9.577, 16.998], [2.178, 2.386, 24.674], [5.682, 3.758, 23.199], [7.086, 5.692, 19.717], [2.828, 4.121, 16.968], [3.934, 6.341, 24.302], [2.065, 0.982, 20.936], [2.182, 3.756, 23.201], [5.276, 0.264, 18.412], [9.181, 9.008, 23.201], [5.352, 0.888, 20.529], [5.684, 5.196, 24.725], [7.193, 1.902, 20.623], [0.54, 7.395, 20.707], [7.43, 7.596, 22.717], [0.434, 6.343, 24.302], [0.429, 7.595, 22.717], [9.182, 7.638, 24.675], [5.772, 8.244, 21.004], [2.098, 10.132, 19.283], [5.684, 10.446, 24.724], [2.264, 4.86, 19.196], [9.105, 1.069, 20.85], [7.995, 8.338, 18.83], [7.3, 0.43, 19.146], [2.179, 7.636, 24.677], [10.07, 7.755, 16.632], [2.181, 9.007, 23.203], [7.434, 6.343, 24.301], [3.926, 7.595, 22.718], [7.124, 6.855, 16.182], [0.432, 1.094, 24.299], [0.432, 10.121, 22.911], [0.39, 2.245, 20.587], [3.796, 3.578, 19.2], [9.262, 3.578, 21.106], [3.991, 9.098, 19.107], [0.428, 2.344, 22.715], [2.1, 3.562, 21.036], [0.427, 3.822, 19.089], [9.002, 4.625, 19.321], [7.585, 7.419, 20.566], [9.182, 10.446, 24.725], [3.925, 2.344, 22.716], [5.693, 4.326, 18.996], [0.434, 4.872, 22.912], [2.182, 10.445, 24.725], [0.362, 0.796, 19.042], [5.679, 2.388, 24.67], [2.17, 8.794, 20.976], [3.941, 7.592, 20.447], [2.185, 5.195, 24.726], [3.932, 1.094, 24.3], [9.179, 2.388, 24.671], [3.932, 4.871, 22.911], [5.68, 7.637, 24.673], [9.182, 3.758, 23.199], [4.307, 6.022, 19.263], [7.433, 1.094, 24.298], [3.931, 10.12, 22.911], [9.177, 8.792, 21.098], [1.866, 9.101, 17.357], [5.681, 9.008, 23.2], [3.741, 2.131, 20.614], [7.427, 2.347, 22.714], [5.673, 3.436, 21.011], [9.152, 10.149, 19.401], [9.183, 5.196, 24.725], [9.449, 6.268, 20.425], [7.433, 4.873, 22.909], [5.522, 2.235, 17.986], [7.569, 3.213, 19.137], [4.132, 0.624, 16.434], [6.977, 1.817, 12.452], [5.262, 2.622, 15.106], [0.792, 0.17, 15.264], [8.117, 9.03, 14.662], [0.415, 5.635, 14.939], [2.152, 6.235, 20.708], [4.044, 7.899, 16.01], [8.038, 8.627, 16.682], [3.898, 2.575, 16.382], [3.872, 9.67, 12.182], [1.358, 6.513, 18.194], [8.74, 5.023, 17.328], [7.991, 6.683, 13.331], [6.12, 4.656, 17.03], [7.811, 2.084, 16.468]]}, "structure_after_r2SCAN": {"cell_angstrom": [10.5, 10.5, 30.0], "elements": "Si O O Si Si O O O O Si O O O Si O Si O Si O O O O Si O Si Si Si Si O O Si O O O Si Si Si Si O O O O Si O O O Si O O O O O O O O Si O O O O O O O O O Si O Si O Si O Si O O O Hf O O Hf O Hf Hf Hf O O Hf Hf O Hf O O O Hf O Hf O O O O O Hf Hf O O Hf O Hf O O O O O O Hf Hf O O Hf O O O O O Hf O Hf O O O Hf O Hf O O O Hf Hf O O Hf O O O O O O Rb O Rb O Rb O Rb U U Rb O O O O Rb", "tags": "01111010111010101101110001110011001101001000010100111111110111100010000121221121212121122221121111212221221111211112212212112222221221121211212111111111111111111", "positions_angstrom": [[6.169, 8.598, 8.655], [0.718, 9.934, 11.812], [9.837, 3.043, 10.161], [9.738, 9.899, 11.132], [7.688, 5.088, 13.231], [3.147, 6.063, 6.896], [3.074, 5.304, 11.079], [7.966, 6.501, 6.152], [5.443, 8.264, 10.059], [8.335, 8.347, 13.132], [0.075, 8.293, 18.973], [3.481, 0.656, 8.316], [6.202, 4.658, 12.805], [1.668, 5.991, 7.586], [6.742, 8.495, 12.39], [1.436, 3.488, 6.287], [8.943, 9.961, 17.155], [0.993, 8.488, 12.681], [7.749, 8.847, 8.846], [0.934, 3.482, 12.458], [4.96, 1.271, 10.328], [1.708, 7.516, 11.566], [9.06, 3.06, 6.632], [9.16, 4.525, 7.277], [2.323, 1.757, 8.503], [10.255, 4.04, 11.426], [4.585, 4.989, 12.02], [1.816, 6.195, 10.652], [2.502, 4.258, 5.274], [5.231, 5.897, 5.496], [8.588, 7.681, 9.593], [7.534, 6.821, 10.515], [0.892, 1.212, 9.025], [1.892, 6.64, 9.066], [6.218, 7.472, 11.277], [7.282, 5.072, 16.228], [6.396, 6.218, 6.64], [0.647, 7.673, 17.51], [6.425, 4.864, 7.577], [9.197, 1.808, 7.666], [10.009, 7.963, 13.115], [5.918, 7.503, 7.496], [6.14, 3.351, 7.0], [2.119, 2.193, 6.951], [5.834, 2.175, 8.07], [2.967, 2.874, 9.47], [3.899, 4.96, 5.923], [1.989, 8.724, 13.877], [10.445, 3.09, 5.692], [4.702, 3.563, 6.251], [2.318, 2.487, 14.487], [3.159, 2.13, 11.982], [0.382, 5.385, 10.807], [7.845, 4.492, 14.783], [5.046, 6.56, 11.874], [4.0, 2.582, 10.68], [5.002, 3.785, 10.936], [8.898, 4.283, 12.347], [7.493, 2.953, 6.118], [3.6, 4.367, 13.261], [8.653, 9.878, 12.318], [9.742, 8.457, 10.366], [3.17, 0.851, 18.749], [9.209, 6.753, 8.484], [0.376, 6.528, 6.665], [5.028, 0.92, 8.734], [9.222, 0.563, 10.098], [9.854, 1.72, 9.148], [5.696, 10.062, 8.234], [9.309, 6.097, 7.035], [1.32, 4.409, 7.647], [2.457, 3.168, 13.052], [7.257, 9.849, 22.802], [6.117, 9.4, 16.853], [2.003, 2.114, 24.568], [5.507, 3.485, 23.092], [6.938, 5.447, 19.591], [2.808, 3.75, 16.93], [3.759, 6.069, 24.195], [1.873, 0.71, 20.857], [2.007, 3.484, 23.095], [5.085, 0.117, 18.23], [9.006, 8.736, 23.095], [5.218, 0.695, 20.369], [5.51, 4.924, 24.619], [7.061, 1.688, 20.502], [0.365, 7.14, 20.621], [7.255, 7.324, 22.611], [0.259, 6.07, 24.195], [0.254, 7.322, 22.611], [9.007, 7.365, 24.568], [5.602, 7.981, 20.895], [1.95, 9.881, 19.189], [5.508, 10.174, 24.618], [2.078, 4.568, 18.959], [8.945, 0.794, 20.764], [7.801, 8.112, 18.728], [7.164, 0.252, 18.989], [2.004, 7.364, 24.57], [9.887, 7.5, 16.502], [2.006, 8.734, 23.096], [7.258, 6.07, 24.194], [3.752, 7.322, 22.612], [6.902, 6.653, 16.061], [0.257, 0.821, 24.193], [0.257, 9.848, 22.805], [0.226, 1.971, 20.487], [3.651, 3.41, 19.259], [9.062, 3.303, 20.978], [3.847, 8.872, 18.97], [0.253, 2.072, 22.609], [1.87, 3.286, 20.94], [0.25, 3.564, 18.929], [8.826, 4.378, 19.221], [7.412, 7.164, 20.461], [9.007, 10.174, 24.618], [3.75, 2.072, 22.609], [5.518, 4.108, 18.891], [0.258, 4.6, 22.805], [2.007, 10.173, 24.619], [0.194, 0.516, 18.94], [5.504, 2.115, 24.564], [2.0, 8.53, 20.863], [3.791, 7.354, 20.275], [2.01, 4.922, 24.62], [3.757, 0.821, 24.193], [9.004, 2.115, 24.564], [3.757, 4.599, 22.805], [5.504, 7.365, 24.566], [9.007, 3.486, 23.093], [4.238, 5.835, 19.084], [7.258, 0.822, 24.191], [3.756, 9.848, 22.805], [9.007, 8.529, 20.982], [1.692, 8.871, 17.262], [5.506, 8.736, 23.094], [3.558, 1.873, 20.532], [7.252, 2.074, 22.608], [5.565, 3.219, 20.904], [8.974, 9.894, 19.307], [9.008, 4.924, 24.618], [9.282, 6.01, 20.319], [7.258, 4.601, 22.803], [5.327, 2.106, 17.813], [7.399, 2.983, 18.986], [3.925, 0.578, 16.359], [7.094, 1.81, 12.26], [5.396, 2.148, 14.752], [0.853, 0.168, 15.367], [8.039, 8.978, 14.629], [0.324, 5.126, 15.182], [1.961, 5.995, 20.415], [3.891, 7.807, 15.854], [7.883, 8.403, 16.593], [4.077, 2.558, 15.997], [3.951, 9.776, 12.315], [1.282, 6.204, 17.811], [8.531, 4.818, 17.231], [8.02, 6.646, 13.293], [5.922, 4.381, 16.798], [7.786, 1.828, 16.373]]}, "run_times": ["melt and quench of 2 cells with the learned potential PET-MAD, 64 runs (161 atoms): 2,244 to 7,553 s each on 4 vCPUs (AMD EPYC, Intel Xeon).", "r²SCAN relaxation, 122 runs (161 atoms): 326 to 2,683 s each on 16 vCPUs (AMD EPYC, Intel Xeon).", "HSE06 single point, 2 runs (161 atoms): 611 to 837 s each on 16 vCPUs (AMD EPYC)."]}